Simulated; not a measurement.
{"formula": "MoGe2", "space_group": "Pnma", "property": "orbital make-up of the electronic states", "method": {"name": "r²SCAN, with Löwdin's projections of the states", "program": "our DFT code", "known_error": "In our tests on 61 crystals, our DFT code and VASP agreed within 0.05 eV on a centre and 1 point on a share nine times in ten, but another choice of orbitals often changes a share by 10 to 60% of itself, and typically moves a centre by 0.1 eV, or by 0.3 for an early metal's d and 0.7 for a metal's p."}, "notes": ["Our DFT code projects the states on free atoms' orbitals, made orthogonal by Löwdin's method, and our own script averages over energy, so counts and shares are approximate.", "A shell's centre is the mean energy of the middle 80% of its filled states, over all its element's atoms, and its marks are the means around their 10% and 90% points. Its count includes its share of the bonds, so a formally empty shell has one too.", "Energies are from the Fermi level, and states are counted down to −17 eV. A shell may have gaps between its marks, so its centre is a mean and needn't be a level. Weight in a distant band can pull a mark far out, and the centre too.", "Densities of states are of both spins, and are converged to about 5%, except beside narrow peaks and in dips. Those at the Fermi level are averaged over about 0.1 eV, so beside a steep edge they take in its tail.", "The rest of the states lies in shells that aren't named, such as most elements' outer s, or in no orbital, as between the atoms. Most metals' empty p shells aren't projected on, so their neighbours' counts and shares take in part of that weight."], "structure": {"cell": {"a": 6.349, "b": 3.462, "c": 8.575}, "sites": [["Mo", "4c", 0.2498, 0.25, 0.1711], ["Ge", "4c", 0.0633, 0.25, 0.8685], ["Ge", "4c", 0.1353, 0.25, 0.4597]], "relaxed_in": "r²SCAN", "starting_structure": "a measured one from the Crystallography Open Database"}, "values": {"filled_shells": {"Mo 4d": {"electrons_per_atom": 5.5, "centre_eV": -2.46, "lower_mark_eV": -6.5, "upper_mark_eV": -0.8}, "Ge 4s": {"electrons_per_atom": 1.3, "centre_eV": -8.95, "lower_mark_eV": -12.1, "upper_mark_eV": -4.2}, "Ge 4p": {"electrons_per_atom": 2.6, "centre_eV": -3.92, "lower_mark_eV": -9.4, "upper_mark_eV": -1.4}}, "states_at_the_fermi_level_per_eV_per_atom": 0.099, "mean_states_per_eV_per_atom_in_ranges_from_the_fermi_level": {"−1.5 to 0 eV": 0.51, "−0.3 to 0 eV": 0.15, "0 to 0.3 eV": 0.07, "0 to 1.5 eV": 0.28}, "shares_at_the_fermi_level_percent": {"Mo 4d": 86, "Ge 4p": 11, "Ge 4s": 1, "the rest": 2}, "states_at_the_fermi_level_per_eV_per_atom_of_its_element": {"Mo 4d": 0.26, "Ge 4s": 0.002, "Ge 4p": 0.017}}, "ground_state": {"method": "r²SCAN", "program": "our DFT code", "energy_above_hull_meV_per_atom": 0, "magnetic_order": "none"}, "notes_on_the_results": {"notes": ["Within 1.5 eV of the Fermi level the density of states, per eV and atom and averaged over about 0.1 eV, is highest (0.90) at the upper end of that range. Within 1.5 eV of the Fermi level it is lowest (0.065) at +0.15 eV."]}, "run_times": {"this_property": ["Our DFT code, r²SCAN single point with density of states (12 atoms, 240 k-points, 1,672-point k-mesh for the density of states): 20 s on 16 vCPUs (AMD EPYC)."]}}